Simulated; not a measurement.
{"what": "The least recoil energy that knocks N off a surface, as in sputtering and in the ion step of plasma atomic layer etching", "surface": "bare Mo(110), then modified (added N: 1 in the cell, or 1.2 per nm²)", "kick": "It's given to the N atom, along the outward normal.", "series": "Other records change the material, its ending, the modifier, its coverage, the kicked atoms or the angle.", "method": "Born–Oppenheimer molecular dynamics in plane-wave PAW DFT, with r²SCAN in VASP, a cutoff of 400 eV and no dipole correction. It has a shifted 2×2 mesh, Gaussian smearing of 0.2 eV, whose free energy it follows, and the PAW files Mo and N.", "search": "The kicked atoms are given one common velocity, and the rest start still, at 0 K. Velocity Verlet moves them on VASP's forces, with no thermostat and a time step that keeps each move under about 0.1 Å. As bonds stretch, the electrons are solved again from spin-polarised starts, and a lower state is taken. A trial near the threshold then goes back to about where that state became the lower. The energy that it still gains is added to the outward motion of the kicked atoms and their ligands. A trial ends once the leading atom has turned back, or has come clear, with whatever it carries, by 2.5 Å more than the covalent radii's sum and at least 4 Å, or by 0.8 Å less once it's over the whole slab and pulled by under 0.2 eV/Å. One that does neither in 1.6 ps or 700 steps, or that nears the slab's next image, counts as not leaving. One that is clear counts as leaving if it has energy to spare. That is its kinetic energy along the normal, less the binding that remains and the numerical drift of the total energy, of which a hot molecule, or one with atoms that weren't kicked, is charged only its rise's share. The binding comes from the slab and the fragment calculated apart, each neutral and as it stands. Kicks are tried until one that takes it off and one that doesn't lie within 6%. That assumes that a stronger kick never does less, which can fail where the atom runs into others or can take them with it. Where that seemed likely, a weaker kick was tried too.", "limits": "This is one site and one direction, and counts only the first flight. What leaves is taken to be neutral, and the electrons stay in their lowest state that was found. Their total spin is free to change, which a real flight may be too quick for, and would then cost more. There are no vibrations, which would spread the threshold, and no spin–orbit coupling, which would lower it for a heavy open-shell atom. It isn't the ion energy at which sputtering begins, since an ion passes on only part of its energy, and that has to be turned outwards.", "check_against_measurements": "Three thresholds in r²SCAN were checked against electron-beam damage. A threshold's largest part is the energy to free an atom, which was checked by 24 elements' cohesive energies, without zero-point or spin–orbit terms. In r²SCAN those are a mean of 0.36 eV (6%) off, and the differences between elements 0.51 eV (25%), of which 94% have the right sign. The three thresholds meet the marks that were set beforehand, but those differences miss theirs, of 20%, so a comparison between elemental solids is rough. Its bonds to other elements weren't checked.", "slab": "Mo₆₀N, over 84 Å². The slab was cut from the bulk crystal, with 5 atomic layers. The lowest 2 are held at the bulk's places. The modified layer is the lowest, in r²SCAN+rVV10 in our DFT code, of those that learned potentials proposed after 5,915 trial structures. A plasma leaves a layer that is less ordered, and often thicker. Its lattice is r²SCAN+rVV10's, from our DFT code. Its free atoms were relaxed in r²SCAN in VASP, to a largest force of 0.04 eV/Å.", "threshold_in_r²SCAN": {"eV": 6.77, "between_eV": [6.592, 6.955], "found": "as the middle of those two kicks, to within 2.7%", "the_N_leaves_just_above_it_as": "N", "ratio_to_the_frozen_removal_energy": 1.03}, "the_kicked_atoms": {"about": "In r²SCAN, before the kick. Bonds are judged by distance, up to 1.25 times the covalent radii's sum, but none is counted between a compound's cations, and only one for an H on a non-metal. Bader's charges scatter by about 0.1 e between like atoms.", "kicked_mass_Da": 14.0, "depth_of_the_N_under_the_highest_atom_Å": 0.0, "bonds_to_the_rest_Å": {"N–Mo": [1.94, 1.94, 2.48, 2.52]}, "Bader_charges_e": {"the_kicked_N": -1.14, "mean_of_the_atoms_that_hold_it": {"Mo": 0.23}}}, "frozen_removal_energy": {"about": "The energy to take the kicked atoms far away with every atom frozen, theirs and the slab's, as single points on the r²SCAN structure. The slab and the free atoms are each neutral, and each the lowest that a few starting spins led to. The other methods start from r²SCAN's electronic states, and only rVV10 has long-range dispersion. Nothing relaxes, so it's more than a desorption energy.", "eV": {"r²SCAN": 6.59, "r²SCAN+rVV10": 6.7, "PBEsol": 7.35, "RPBE": 6.36}, "the_methods": "agree that it costs energy", "spread_eV": 0.99, "spread_%_of_r²SCAN's": 14.9, "moments_in_r²SCAN_μB": {"free N": 3, "the slab that is left": 0.11}}, "trials_in_r²SCAN": [{"kick_eV": 6.592, "outcome": "the N turned back", "after_fs": 120, "steps_calculated": 57, "highest_rise_Å": 2.24, "gained_by_changes_of_spin_state_eV": 0.02, "drift_of_the_total_energy_%_of_the_kick": 0.3}, {"kick_eV": 6.955, "outcome": "N leaves", "after_fs": 70, "steps_calculated": 40, "highest_rise_Å": 2.71, "kinetic_energy_along_the_normal_eV": 0.31, "binding_that_remains_eV": 0.09, "spare_eV": 0.16, "gained_by_changes_of_spin_state_eV": 0.02, "drift_of_the_total_energy_%_of_the_kick": 0.8}, {"kick_eV": 9.526, "outcome": "N leaves", "after_fs": 33, "steps_calculated": 34, "highest_rise_Å": 2.58, "kinetic_energy_along_the_normal_eV": 2.98, "binding_that_remains_eV": 0.11, "spare_eV": 2.83, "gained_by_changes_of_spin_state_eV": 0.03, "drift_of_the_total_energy_%_of_the_kick": 0.4}], "the_slowest_flight_that_left": {"about": "In r²SCAN, after the kick of 6.955 eV. The rise, the kinetic energy and the pull are along the normal, for the centre of mass of the kicked atoms with any ligands that hung on them, less any that have broken away. Their moment is that within the PAW spheres, which hold only part of it.", "columns": ["fs", "rise_Å", "kinetic_energy_eV", "the_cell's_potential_energy_eV", "pull_back_eV_per_Å", "moment_μB"], "rows": [[5.74, 0.53, 5.19, 1.77, 5.46, 0.0], [13.21, 1.06, 2.28, 4.61, 4.43, 0.89], [25.07, 1.57, 0.93, 5.9, 1.38, 1.58], [41.5, 2.07, 0.5, 6.33, 0.5, 1.79], [61.15, 2.53, 0.34, 6.54, 0.2, 1.87]], "hardest_pull_eV_per_Å": 5.89, "at_a_rise_of_Å": 0.8, "as_N_comes_clear": {"angle_from_the_normal_deg": 0, "kinetic_energy_of_its_sideways_motion_eV": 0.0, "kinetic_energy_of_the_slab_eV": 0.11, "largest_move_of_an_atom_of_the_slab_Å": 0.16}}, "least_energy_of_a_particle_that_could_give_the_kick": {"about": "By the kinematics of one elastic head-on collision, from the r²SCAN threshold. They hold only for one direct hit from behind the atom, as by an electron that has crossed a thin foil, and aren't thresholds for a plasma's ions.", "an_ion_eV": {"He": 9.8, "Ne": 7.0, "Ar": 8.81, "Kr": 13.8, "Xe": 19.4}, "an_electron_keV": 41.6}, "tests_of_the_method": {"The frozen removal energy in r²SCAN on a shifted 4×4 mesh": {"eV": 6.58, "difference_eV": -0.01, "difference_%": -0.2}}, "structure": {"about": "In Å, with atoms counted from 0.", "cell": [[10.428, 0.0, 0.0], [-3.792, 8.044, 0.0], [0.0, 0.0, 24.0]], "symbols": ["Mo", "Mo", "Mo", "Mo", "Mo", "Mo", "Mo", "Mo", "Mo", "Mo", "Mo", "Mo", "Mo", "Mo", "Mo", "Mo", "Mo", "Mo", "Mo", "Mo", "Mo", "Mo", "Mo", "Mo", "Mo", "Mo", "Mo", "Mo", "Mo", "Mo", "Mo", "Mo", "Mo", "Mo", "Mo", "Mo", "Mo", "Mo", "Mo", "Mo", "Mo", "Mo", "Mo", "Mo", "Mo", "Mo", "Mo", "Mo", "Mo", "Mo", "Mo", "Mo", "Mo", "Mo", "Mo", "Mo", "Mo", "Mo", "Mo", "Mo", "N"], "positions": [[-0.474, 4.692, 2.0], [0.0, 7.373, 2.0], [1.422, 0.67, 2.0], [1.896, 3.352, 2.0], [2.37, 6.033, 2.0], [4.266, 2.011, 2.0], [4.74, 4.692, 2.0], [5.214, 7.373, 2.0], [6.636, 0.67, 2.0], [7.11, 3.352, 2.0], [-2.844, 6.033, 2.0], [-0.948, 2.011, 2.0], [0.948, 5.362, 4.223], [5.214, 0.0, 4.223], [2.844, 1.341, 4.223], [3.318, 4.022, 4.223], [3.792, 6.703, 4.223], [5.688, 2.681, 4.223], [6.162, 5.362, 4.223], [0.0, 0.0, 4.223], [8.058, 1.341, 4.223], [-1.896, 4.022, 4.223], [-1.422, 6.703, 4.223], [0.474, 2.681, 4.223], [2.365, 6.039, 6.438], [6.641, 0.672, 6.456], [4.269, 2.002, 6.434], [4.735, 4.69, 6.456], [5.218, 7.367, 6.439], [7.107, 3.361, 6.433], [-2.845, 6.032, 6.455], [1.423, 0.668, 6.453], [-0.95, 2.011, 6.441], [-0.475, 4.694, 6.452], [0.001, 7.374, 6.455], [1.898, 3.351, 6.441], [3.792, 6.703, 8.687], [8.024, 1.328, 8.643], [5.688, 2.681, 8.687], [6.176, 5.368, 8.685], [-0.01, 0.007, 8.705], [-1.891, 4.01, 8.709], [-1.422, 6.703, 8.709], [2.839, 1.352, 8.709], [0.474, 2.681, 8.666], [0.958, 5.356, 8.706], [5.2, -0.006, 8.685], [3.352, 4.035, 8.643], [5.214, 7.381, 10.791], [-0.967, 1.999, 10.86], [7.116, 3.342, 10.794], [-2.824, 6.042, 10.816], [1.428, 0.655, 10.867], [-0.481, 4.71, 10.866], [-0.018, 7.363, 10.816], [4.258, 2.021, 10.792], [1.915, 3.364, 10.86], [2.37, 6.026, 10.792], [6.665, 0.682, 10.784], [4.711, 4.68, 10.784], [0.482, 2.665, 11.969]], "held_atoms": [0, 1, 2, 3, 4, 5, 6, 7, 8, 9, 10, 11, 12, 13, 14, 15, 16, 17, 18, 19, 20, 21, 22, 23], "kicked_atoms": [60], "direction_of_the_kick": [0, 0, 1], "moves_of_over_0.2_Å_by_the_end_of_the_trial_at_6.955_eV": {"N 60": [0.0, 0.0, 2.71]}}, "run_times": ["r²SCAN relaxation in VASP (61 atoms): 932 s on 32 vCPUs (Intel Xeon).", "single point in VASP (r²SCAN), 6 runs (60 to 61 atoms): 419 to 2,627 s each on 32 vCPUs (AMD EPYC, Intel Xeon).", "single points of a free atom or molecule in VASP, in several spin states (r²SCAN) (1 atoms): 18 s on 16 vCPUs (AMD EPYC).", "a leg of a r²SCAN trajectory in VASP, 5 runs (61 atoms): 2,022 to 4,584 s each on 32 vCPUs (AMD EPYC, Intel Xeon).", "single points in VASP (r²SCAN, r²SCAN+rVV10, PBEsol, RPBE), 2 runs (60 to 61 atoms): 338 to 348 s each on 32 vCPUs (AMD EPYC).", "single points of a free atom or molecule in VASP, in several spin states (r²SCAN, r²SCAN+rVV10, PBEsol, RPBE) (1 atoms): 28 s on 16 vCPUs (AMD EPYC).", "r²SCAN single point in VASP, with Bader's charges by critic2 (61 atoms): 345 s on 32 vCPUs (AMD EPYC)."]}